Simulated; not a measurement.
{"film": "amorphous In–Ga–Zn oxide (In:Ga:Zn = 10:1:1)", "defect": "an oxygen vacancy", "method": "Plane-wave PAW DFT in VASP 6.6.1, with the potentials In_d, Ga_d_GW, Zn, O and H, at 450 eV, in a periodic amorphous cell of about 72 metal atoms, made self-consistent at the one k-point (¼, ¼, ¼). Each run begins with a rough one in PBEsol, which in a charged cell gives a BRMIX warning, as it starts from neutral atoms. Every run is a single point at a structure that r²SCAN relaxed in our DFT code, in a cell that a learned potential had quenched. A defect's structure is a minimum from a search about one site. It needn't be the lowest there, nor its charge the stable one. The cell has one defect for about 100 O, and a uniform background cancels any charge. Its O are matched to the perfect film's by the least movement, which also names any vacant site, and a distance from the defect is from the nearest of that site and its H. r²SCAN and LAK are meta-GGAs, and HSE06 is a screened hybrid. A quadrupole coupling, as NMR sees it, is C_Q = eQV_zz/h, where V_zz is the largest principal value in size of the electric field gradient at the nucleus, with the atoms at rest and no spin. η is that tensor's asymmetry, from 0 to 1, and near 1 the sign of C_Q means little. Q is 2.85783 for ²H, −25.58 for ¹⁷O, 772 for ¹¹⁵In, 107 for ⁷¹Ga and 122 for ⁶⁷Zn, in mb (Pyykkö, Mol. Phys. 116, 1328, 2018), the last good to 8%. The cores are frozen, so their polarisation is left out. The atoms described are any H, any hydroxyl's O, the nearest metal to any H on metal and, where electrons are trapped, the nearby metal or pair of metals whose spheres gain most s electrons in r²SCAN. Beside an H, those must also match the metals that hold the electrons in our DFT code. If that leaves no O or no metal, the most changed one is added, which is that within 4 Å whose 1s level the defect moves most, up or down. In, Ga and Zn count as bonded to O within 2.65, 2.35 and 2.5 Å, and to H within 2.45, 2.2 and 2.25, and H to O within 1.3.", "film's_making": "The film is modelled by 7 cubic, periodic and stoichiometric cells of 177 atoms, with no surface and no hydrogen of their own. A learned potential cooled each from a melt, at 30 K/ps from 1,900 to 700 K, at no pressure. Most compositions were cooled more slowly, but those like this one then tend to crystallise. 1 more of this film's cells was dropped for beginning to crystallise. r²SCAN relaxed the cells to zero pressure, though a cube keeps a shear stress of about 1 GPa, and aged them: it put a vacancy (neutral, and +2) or a proton at each O, or a hydride beside each metal atom, relaxed, undid that and relaxed again, and kept any form that was over 0.04 eV lower with no O–O or metal–metal bond. A wider search can still find lower ones. A sputtered or ALD film isn't made so, and its structure may differ.", "known_errors": "Against PySCF's r²SCAN with all electrons in 11 small molecules, the gradients at In, Ga and Zn were on average 10 to 12% too small with the usual potentials, and 2 to 4% with semicore ones, which free the next s and p shells. With either they were about 4% too small at O, and 3% too large at H. In four cells of amorphous InGaZnO₄, semicore potentials raised In's by 10%, Ga's by 9% and Zn's by 4%. No value here is corrected for that. In five defects' cells with the usual potentials, a cutoff of 600 eV or four k-points moved an element's in r²SCAN by under 1% on average. No larger cell was tried, and no second code has repeated a film.", "lab_check": "Against seven measured couplings of Zn, Ga and O in crystalline oxides and hydroxides, r²SCAN's median miss was 20%, which misses our bar of 15%, LAK's 20% and HSE06's 18%. r²SCAN's were 20 to 26% too small at three Ga, 43% at the one Zn, and up to 17% too large at three O. With semicore potentials, which we tried afterwards, its median miss was 18%. We found none at In or H, or in a film.", "series": "Quadrupole couplings: oxygen vacancies in amorphous In–Ga–Zn oxide (In:Ga:Zn = 10:1:1)", "cell": {"name": "cell 2, site 75", "atoms_with_no_defect": "In60 Ga6 Zn6 O105", "side_Å": 13.31, "film's_density_g/cm³": 6.57}, "charge": "0", "metals_about_the_vacant_site_in_the_perfect_film": "In2Ga", "atoms_within_4_Å_of_the_defect_or_described_below,_by_their_numbers_in_this_cell,_xyz_in_Å": "the vacant site: 0.00 0.00 0.00; In 56: -1.04 -1.33 -0.18; In 52: 1.13 0.13 -1.43; Ga 63: -1.28 1.78 -0.35; O 129: 0.46 2.05 -0.84; O 110: -2.28 0.36 0.44; O 103: -0.40 -1.96 1.94; O 88: 2.54 -1.40 -0.90; O 150: -0.11 0.00 -3.18; O 121: 3.13 1.10 0.07; O 171: 0.76 2.30 2.37; O 147: 0.08 -3.40 -0.50; O 104: -2.77 -0.93 -2.06; In 51: 1.53 -1.76 2.76; O 90: -1.79 3.05 0.89; O 101: -2.60 2.07 -1.60; O 153: -2.35 -2.91 0.25; Zn 68: -1.44 -1.06 3.35; In 48: 2.71 1.78 2.10; O 97: 3.04 -0.39 2.35; Zn 67: -0.42 1.43 3.67; O 144: 0.45 -0.25 3.97", "about_this_form": ["In r²SCAN this form's highest filled level lies over the conduction edge or within 0.3 eV of it, so in a larger cell the band may take its electrons."], "nuclei": [{"nucleus": "¹⁷O of atom 150", "is": "the most changed O within 4 Å", "neighbours_(and_how_many_O_each_metal_has)": "In at 2.02 Å (5 O), In at 2.04 Å (5 O), In at 2.15 Å (4 O)", "from_the_defect_Å": 3.19, "in_the_perfect_film": "In at 2.10 Å (5 O), In at 2.15 Å (6 O), In at 2.19 Å (5 O), In at 2.32 Å (6 O)", "moved_from_there_Å": 0.37, "in_the_perfect_film_in_r²SCAN": {"C_Q_MHz": -1.02, "η": 0.87}, "C_Q_MHz": {"r²SCAN": 4.42, "LAK": 3.9, "HSE06": 4.72}, "η": {"r²SCAN": 0.47, "LAK": 0.5, "HSE06": 0.42}}, {"nucleus": "¹¹⁵In of atom 56", "is": "a metal with a share of the trapped electrons", "neighbours": "O at 2.10, 2.19, 2.30, 2.37 and 2.59 Å; nearest metal In at 2.90 Å", "from_the_defect_Å": 1.7, "in_the_perfect_film": "O at 2.05, 2.05, 2.16, 2.26, 2.28 and 2.28 Å; nearest metal Ga at 3.01 Å", "moved_from_there_Å": 0.41, "s_electrons_gained_in_r²SCAN": 0.14, "in_the_perfect_film_in_r²SCAN": {"C_Q_MHz": -323, "η": 0.57}, "C_Q_MHz": {"r²SCAN": -345, "LAK": -362, "HSE06": -371}, "η": {"r²SCAN": 0.78, "LAK": 0.73, "HSE06": 0.75}}, {"nucleus": "¹¹⁵In of atom 52", "is": "a metal with a share of the trapped electrons", "neighbours": "O at 2.12, 2.14, 2.15 and 2.21 Å; nearest metal In at 2.90 Å", "from_the_defect_Å": 1.83, "in_the_perfect_film": "O at 2.08, 2.12, 2.13, 2.17, 2.28 and 2.32 Å; nearest metal Ga at 3.05 Å", "moved_from_there_Å": 0.44, "s_electrons_gained_in_r²SCAN": 0.07, "in_the_perfect_film_in_r²SCAN": {"C_Q_MHz": 250, "η": 0.75}, "C_Q_MHz": {"r²SCAN": 162, "LAK": 166, "HSE06": 173}, "η": {"r²SCAN": 0.6, "LAK": 0.49, "HSE06": 0.54}}], "other_atoms_within_4_Å": {"columns": "the atom (and its neighbours), its distance from the defect in Å, C_Q in MHz in the perfect film in r²SCAN, the same here in r²SCAN, LAK and HSE06, and η here in r²SCAN", "rows": ["Ga 63 (4 O, was 5 O) 2.22 16.4 15.7 15.7 16.0 0.88", "O 129 (In2Ga, was In3Ga) 2.27 2.72 5.54 5.12 5.73 0.49", "O 110 (In3Ga) 2.35 2.26 2.78 2.62 2.78 0.81", "O 103 (In3Zn) 2.78 2.50 1.70 1.70 1.81 0.46", "O 88 (In3Ga) 3.03 -1.92 -2.27 -2.10 -2.32 0.42", "O 121 (In2Ga, was In3Ga) 3.32 1.97 1.91 1.78 2.04 0.83", "O 171 (In2Zn) 3.39 4.60 5.46 5.01 5.75 0.51", "O 147 (In4) 3.44 -2.99 -2.98 -2.86 -3.26 0.11", "O 104 (In3Zn) 3.58 4.42 3.83 3.59 3.99 0.76", "In 51 (5 O) 3.61 183 -129 -127 -135 0.50", "O 90 (In3Ga, was In2GaZn) 3.64 3.42 1.76 1.61 1.89 0.67", "O 101 (In3Ga) 3.69 2.30 -2.01 -1.82 -2.13 0.72", "O 153 (In4) 3.75 2.05 -2.28 -2.10 -2.41 0.86", "Zn 68 (4 O) 3.79 20.7 30.4 31.1 30.9 0.28", "In 48 (5 O) 3.86 -161 -119 -117 -127 0.88", "O 97 (In4) 3.87 1.96 1.49 1.42 1.53 0.35", "Zn 67 (4 O, was 5 O) 3.96 20.5 31.2 31.8 31.5 0.42", "O 144 (In2Zn2) 4.00 2.85 2.46 2.28 2.59 0.34"]}, "run_times": ["r²SCAN ground state, with core levels and field gradients, in VASP, 2 runs (176 to 177 atoms): 630 to 821 s each on 16 vCPUs (AMD EPYC, Intel Xeon).", "LAK ground state, with core levels and field gradients, in VASP (176 atoms): 958 s on 16 vCPUs (Intel Xeon).", "HSE06 ground state, with core levels and field gradients, in VASP (176 atoms): 2,742 s on 16 vCPUs (AMD EPYC)."]}